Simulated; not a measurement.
{"formula": "MnI2", "space_group": "P-3m1", "property": "a magnetic insulator's quasiparticle gap, and each spin's band edges", "method": {"name": "spin-polarised G₀W₀, starting from the crystal as relaxed in r²SCAN+U+rVV10 (U = 1.7 eV on Mn)", "program": "VASP 6.6.1; our DFT code", "settings": {"start": "HSE06"}, "as_run": ["G₀W₀ from HSE06, by VASP, on its structure and magnetic order from r²SCAN+U+rVV10, with the screening's full dependence on frequency and without spin–orbit coupling or phonons. The d orbitals of Mn are filled as in the ground state, but neither HSE06 nor G₀W₀ has a U.", "The shifts are those of like states in self-consistent r²SCAN+U, at the edges' k-points and others near them in energy. That run has a U of 4 eV, starts from the collinear filling of the d orbitals, and tries no other."], "by_quantity": ["band gap, least direct gap: G₀W₀ from HSE06", "band gap: G₀W₀ from HSE06 with spin–orbit coupling"], "spin_orbit_shift_from": {"band gap": "r²SCAN+U"}, "in_general": "One step of many-body perturbation theory corrects each spin's band edges, in the ground state's magnetic order. Multiplets and phonons are left out, as is spin–orbit coupling unless named. Against 15 magnets' measured, mostly optical gaps, G₀W₀ from r²SCAN missed by 0.35 eV on average. From HSE06 it was near for Mn²⁺, and otherwise 0.8–1.8 eV too wide. In one more, nearly gapless in r²SCAN, both were far too narrow. VASP calculates every self-energy. Our own scripts extrapolate its results in mesh and basis, carry the basis's effect from state to state by a fit, interpolate between k-points, and add spin–orbit shifts from r²SCAN+U, or else PBEsol+U.", "caveats": ["In tests on several magnets, a second GW code with other pseudopotentials gave gaps up to 0.6 eV wider or narrower, which the stated numerical error doesn't cover."]}, "caution": "Some of these results are doubtful; see the notes after them.", "values": {"band_gap_by_G₀W₀_from_HSE06_in_eV": 4.49, "least_direct_gap_within_one_spin_by_G₀W₀_from_HSE06_in_eV": 4.72, "splitting_of_the_conduction_edge_between_the_spins_by_G₀W₀_from_HSE06_in_eV": 0, "splitting_of_the_valence_edge_between_the_spins_by_G₀W₀_from_HSE06_in_eV": 0, "edges_in_opposite_spins_by_G₀W₀_from_HSE06": false, "band_gap_of_the_HSE06_run_from_which_G₀W₀_starts_in_eV": 3.31, "margin_from_the_conduction_edge_up_to_the_lowest_empty_d_level_by_G₀W₀_from_HSE06_in_eV": 0, "band_gap_by_G₀W₀_from_HSE06_with_spin–orbit_coupling_in_eV": 4.16, "splitting_of_the_conduction_edge_between_the_spins_by_G₀W₀_from_HSE06_with_spin–orbit_coupling_in_eV": 0, "margin_from_the_conduction_edge_up_to_the_lowest_empty_d_level_by_G₀W₀_from_HSE06_with_spin–orbit_coupling_in_eV": 0}, "structure": {"cell": {"a": 4.144, "c": 6.843}, "sites": [["Mn", "1a", 0, 0, 0], ["I", "2d", "1/3", "2/3", 0.2438]], "relaxed_in": "r²SCAN+U+rVV10 (U = 1.7 eV on Mn)", "starting_structure": "a calculated one from the Materials Project"}, "notes_on_the_results": {"notes": ["G₀W₀ from HSE06, by VASP, on its structure and magnetic order from r²SCAN+U+rVV10, with the screening's full dependence on frequency and without spin–orbit coupling or phonons. The d orbitals of Mn are filled as in the ground state, but neither HSE06 nor G₀W₀ has a U.", "Band gap by G₀W₀: 4.49 eV, indirect. The least direct gap is 4.72 eV. That is in the zone of the magnetic cell, which is twice as large as the crystal's primitive cell and folds its bands.", "By their charge within the atoms' spheres, the states at the top are 40% I p and 16% Mn d, and those at the bottom 48% Mn d. In these runs HSE06's own gap is 3.31 eV. The electrons' permittivity ε∞, in the RPA on HSE06's orbitals, is 4.2 on the finest mesh, and 4.7 on the one before. The quasiparticles' weights Z are 0.81 at the top and 0.78 at the bottom.", "Convergence: meshes of 8 and 18 k-points, with the screening and the empty bands cut off at 100 eV, put the two edge states 4.63 eV apart. Extrapolating the mesh changes that by +0.01 eV, and extrapolating the basis by −0.15 eV. These steps are numerical, and only their sum is G₀W₀'s gap. The basis's effect was found by G₀W₀ from r²SCAN+U on a coarse mesh, in the chemical cell with parallel spins, with cutoffs of up to 400 eV, and carried to these states by a fit on their orbitals. The gap's numerical error is about ±0.24 eV, mostly from the k-mesh.", "With spin–orbit coupling and the spins along c, the gap is 4.16 eV. The shifts are those of like states in self-consistent r²SCAN+U, at the edges' k-points and others near them in energy. That run has a U of 4 eV, starts from the collinear filling of the d orbitals, and tries no other."], "on_the_method": {"caveats": ["Its least direct gap is in the zone of its magnetic cell, which is larger than the crystal's primitive cell and folds its bands, so an indirect gap can appear direct.", "The gap's numerical error is about ±0.24 eV, mostly from the k-mesh."], "uncertainty_of_the_calculation": {"band gap": "0.24 eV"}}}, "run_times": {"this_calculation": ["Our DFT code, r²SCAN+U+rVV10 single point with band energies (6 atoms, 225 k-points, bands at 4 k-points, spin-polarised): 7 s on 4 vCPUs (AMD EPYC)."]}}